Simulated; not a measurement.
{"material": "amorphous SiO₂/largely crystalline HfO₂ with an oxide layer of 50% Dy and 50% Ti", "family": "dipole layers between amorphous silica and largely crystalline hafnia", "design": {"dopant": "Dy", "codopant": "Ti", "share": 50}, "added_cations_1e14_per_cm2": {"Dy": 3.63, "Ti": 3.63}, "method": "Learned potentials made this structure. NEP89 quenched the two films, and PET-MAD relaxed them, and then, with every mass set to 25 u, melted the middle of the stack at 5000 K, held it at 3200 K for 4.5 ps, cooled it to 1400 K in 9 ps and then to 100 K, and relaxed it. r²SCAN in our DFT code at 500 eV (PAW, Γ point, dipole correction) then relaxed it for up to 12 steps, towards 0.12 eV/Å. Atoms tagged 0 stayed where the potentials put them, and those tagged 2 moved as one body. The undoped stacks' and crystalline oxides' values were calculated beforehand in our DFT code, with the same PAW files. A threshold shift is the vacuum step of a blank, which is the same stack with a layer of HfO₂, less this stack's. The learned potential is poor for open 4f shells, so it melted Y in place of Dy, and only the DFT relaxation tells the two apart. There Dy is trivalent, with its 4f electrons held in the core, so their levels are left out of the gap.", "check_against_measurements": "This method missed its check: for six elements, differences between mean shifts were 0.32 V off, where 0.25 was allowed and predicting no change gives 0.44. That supports a large change's direction, and not its size. The other quantities are unchecked. Measured with Dy alone, in other stacks: about −0.25 V from a 1 nm cap, of which an unknown share reached the interface (Van Elshocht et al., Journal of Vacuum Science and Technology B 27, 209, 2009). Measured with Ti alone, in other stacks: about +0.25 V for 1 nm of its oxide (Maeng et al., Applied Physics Letters 96, 082905, 2010).", "limits": "There is no silicon channel, gate metal or fixed charge, and the layer was put at the interface by hand. The potentials have no explicit long-range electrostatics. PET-MAD's energies favour large dipoles more than r²SCAN's do, so it probably exaggerates differences between layers. The slab's free faces can set its gap. The melt's height is fixed by an assumed volume for each oxide, which the added thickness mostly repeats.", "note": "This is one small glass. Its step scatters from glass to glass by 0.6 to 1.2 V, depending on the layer, so only the mean of many is a prediction. A state's shares are as our DFT code divides it among the atoms, and another division would give other shares.", "caution": "Some of these results are doubtful; see the notes after them.", "zero_of_the_shifts": "The blank only adds HfO₂ to HfO₂, which should shift nothing, yet its vacuum step lies 0.26 ± 0.05 V from that of the stack with no layer, for an unknown cause. So the zero of these shifts is unsure by about that much, and those from the blank were mostly more negative than the measured ones. This layer's mean shift is negative from the blank and positive from the stack with no layer, so the calculation doesn't show which way it moves a threshold.", "threshold_shift_of_all_cells_V": {"mean": -0.219, "standard_error": 0.068, "cells": 127, "mean_from_the_stack_with_no_layer": 0.053}, "r2SCAN": {"vacuum_step_hafnia_less_silica_eV": -1.699, "slab_gap_eV": 3.674, "highest_filled_state_shares": {"O": 0.95, "Si": 0.0, "Hf": 0.04, "Dy": 0.01, "Ti": 0.0}, "lowest_empty_state_shares": {"O": 0.2, "Si": 0.02, "Hf": 0.0, "Dy": 0.0, "Ti": 0.77}, "threshold_shift_V": -0.245, "largest_force_left_eV_per_angstrom": 0.084, "dopants": {"Dy": {"effective_coordination_number": 5.34, "oxygen_bond_angstrom": 2.248, "share_of_its_oxygens_on_Si": 0.43, "share_of_its_oxygens_on_Hf": 0.81}, "Ti": {"effective_coordination_number": 4.4, "oxygen_bond_angstrom": 1.869, "share_of_its_oxygens_on_Si": 0.59, "share_of_its_oxygens_on_Hf": 0.47}}, "Si_O_Si_bridges": 38, "oxygens_on_one_Si": 20, "O_O_bonds": 0}, "structure_from_the_learned_potentials": {"cell_angstrom": [10.5, 10.5, 29.0], "elements": "O O O O O Si Si O Si Si Si Si O O O O O O Si O O O Si O Si Si O Si Si O O O O O O Si O O O O Si O O O O Si Si Si O O O Si Si Si O O O O O O O Si O O O Si O O Si Si O O Hf Hf O Hf Hf O Hf O O O O O Hf O O O O Hf O O Hf Hf Hf Hf Hf O Hf O O Hf Hf O O O O O O O O Hf O O Hf O Hf O O O O O Hf O O Hf O O O O O Hf O O O O Hf O Hf O O O Hf O O Dy O O Dy O O O Ti Ti O Dy O Ti O O O O O Ti Dy O", "tags": "1110001010101101001111000100110001011100111010110101001111011100011100002121211222111211111221211111222121112222222222212111111221222111211212221111111111111111111111", "positions_angstrom": [[7.794, 0.572, 10.278], [1.331, 8.179, 10.166], [9.77, 7.192, 11.685], [3.056, 2.138, 5.362], [9.836, 2.84, 7.655], [6.588, 8.017, 8.612], [9.198, 5.717, 12.03], [6.633, 6.939, 7.408], [2.787, 8.254, 9.453], [5.746, 5.693, 6.92], [4.263, 8.648, 16.857], [9.728, 3.36, 6.101], [9.618, 9.381, 10.354], [10.037, 6.422, 16.049], [7.892, 8.933, 8.457], [3.358, 2.231, 10.915], [4.562, 0.267, 6.53], [6.863, 2.815, 7.595], [6.223, 6.091, 11.171], [1.213, 1.973, 12.159], [5.32, 3.331, 13.418], [6.449, 7.087, 9.919], [1.737, 2.535, 6.196], [1.404, 1.349, 7.272], [3.181, 6.99, 6.775], [0.802, 5.067, 10.167], [0.522, 5.616, 8.604], [4.098, 9.515, 7.396], [0.107, 8.497, 11.228], [3.932, 3.868, 15.463], [2.936, 9.624, 8.548], [5.341, 8.984, 8.286], [10.031, 4.957, 6.226], [0.763, 1.378, 9.714], [1.696, 6.51, 6.374], [1.729, 2.28, 10.678], [3.766, 8.301, 10.748], [4.41, 9.085, 13.267], [3.284, 7.019, 8.41], [5.412, 4.876, 8.281], [4.692, 4.62, 14.245], [1.592, 3.703, 9.932], [5.628, 7.17, 12.276], [1.871, 3.975, 6.965], [1.714, 6.854, 13.939], [6.883, 3.196, 6.0], [2.05, 5.55, 13.009], [3.024, 4.162, 16.745], [3.531, 8.483, 6.274], [3.637, 5.237, 13.168], [0.426, 2.668, 5.24], [4.906, 8.581, 11.828], [5.512, 3.273, 8.395], [0.095, 1.511, 8.228], [9.869, 4.782, 10.871], [7.611, 5.61, 11.79], [1.699, 5.783, 11.392], [1.298, 4.245, 13.64], [6.562, 4.777, 5.871], [6.07, 9.502, 11.215], [5.905, 1.497, 12.032], [8.668, 10.084, 9.296], [9.449, 0.382, 8.13], [4.343, 6.039, 6.195], [8.344, 2.953, 5.393], [6.944, 0.301, 11.633], [5.74, 2.671, 9.84], [7.578, 0.206, 13.143], [0.892, 5.282, 7.066], [4.426, 1.811, 6.153], [4.299, 2.592, 7.576], [5.72, 2.302, 5.305], [7.353, 1.759, 23.33], [0.315, 2.738, 19.697], [2.1, 0.616, 23.749], [0.34, 8.331, 19.584], [3.852, 1.766, 23.329], [7.109, 6.924, 17.968], [9.458, 9.69, 14.426], [2.097, 5.87, 23.757], [0.35, 3.019, 21.751], [9.1, 8.309, 23.698], [2.195, 9.131, 20.123], [1.194, 7.201, 18.204], [3.583, 2.99, 19.487], [5.605, 0.616, 23.752], [5.587, 7.004, 20.074], [3.075, 8.377, 15.831], [9.004, 1.648, 19.921], [7.294, 2.909, 19.485], [9.081, 9.506, 20.096], [0.348, 5.545, 21.942], [3.848, 7.02, 23.327], [9.074, 0.279, 18.405], [9.101, 9.677, 22.22], [9.209, 2.143, 15.914], [7.39, 8.168, 19.595], [5.519, 4.168, 20.112], [5.61, 5.68, 18.592], [9.173, 7.106, 19.539], [9.098, 5.868, 23.76], [0.349, 1.762, 23.33], [5.602, 9.68, 22.224], [2.087, 1.565, 19.539], [5.6, 5.872, 23.756], [0.583, 8.953, 15.363], [8.949, 0.088, 16.195], [1.96, 4.097, 20.071], [7.353, 0.294, 21.932], [5.6, 3.058, 23.704], [9.101, 3.054, 23.712], [2.099, 9.683, 22.221], [2.097, 8.311, 23.693], [0.349, 8.271, 21.74], [7.351, 7.016, 23.329], [0.349, 0.298, 21.934], [9.1, 4.426, 22.237], [7.36, 3.017, 21.751], [5.596, 8.312, 23.699], [0.535, 2.992, 15.509], [3.851, 8.272, 21.741], [9.088, 4.167, 16.233], [1.327, 7.217, 16.248], [4.281, 7.412, 17.924], [1.845, 5.19, 16.322], [5.979, 0.533, 17.444], [9.434, 5.259, 13.557], [7.355, 8.266, 21.742], [3.849, 5.544, 21.944], [5.373, 1.845, 18.893], [3.854, 0.298, 21.936], [5.6, 4.432, 22.234], [2.102, 3.057, 23.704], [0.34, 9.802, 18.203], [7.67, 1.777, 17.679], [3.948, 9.956, 17.844], [0.348, 7.018, 23.326], [9.234, 4.155, 19.791], [4.069, 8.484, 19.711], [9.099, 0.611, 23.75], [5.612, 9.578, 20.12], [7.352, 5.544, 21.943], [2.097, 4.43, 22.233], [3.852, 3.019, 21.747], [10.424, 1.881, 17.788], [8.916, 5.622, 17.924], [10.017, 1.222, 14.152], [7.736, 2.587, 14.606], [1.854, 0.724, 17.363], [7.098, 4.373, 18.171], [5.219, 4.856, 11.057], [5.665, 1.138, 15.577], [1.137, 2.089, 13.984], [6.382, 1.731, 14.017], [7.322, 9.714, 18.229], [2.265, 9.231, 13.881], [2.185, 0.825, 14.807], [10.388, 4.84, 15.081], [5.665, 5.73, 14.844], [0.462, 9.302, 12.601], [3.918, 4.686, 18.037], [5.66, 9.008, 16.197], [8.23, 8.229, 14.277], [4.915, 3.032, 11.387], [6.24, 7.75, 14.463], [2.721, 2.73, 17.444]]}, "structure_after_r2SCAN": {"cell_angstrom": [10.5, 10.5, 29.0], "elements": "O O O O O Si Si O Si Si Si Si O O O O O O Si O O O Si O Si Si O Si Si O O O O O O Si O O O O Si O O O O Si Si Si O O O Si Si Si O O O O O O O Si O O O Si O O Si Si O O Hf Hf O Hf Hf O Hf O O O O O Hf O O O O Hf O O Hf Hf Hf Hf Hf O Hf O O Hf Hf O O O O O O O O Hf O O Hf O Hf O O O O O Hf O O Hf O O O O O Hf O O O O Hf O Hf O O O Hf O O Dy O O Dy O O O Ti Ti O Dy O Ti O O O O O Ti Dy O", "tags": "1110001010101101001111000100110001011100111010110101001111011100011100002121211222111211111221211111222121112222222222212111111221222111211212221111111111111111111111", "positions_angstrom": [[7.644, 0.594, 10.174], [1.223, 8.205, 10.058], [9.555, 7.156, 11.41], [3.056, 2.138, 5.362], [9.836, 2.84, 7.655], [6.588, 8.017, 8.612], [9.049, 5.675, 11.858], [6.633, 6.939, 7.408], [2.723, 8.245, 9.426], [5.746, 5.693, 6.92], [4.01, 8.696, 16.648], [9.728, 3.36, 6.101], [9.539, 9.499, 10.379], [9.813, 6.457, 15.888], [7.892, 8.933, 8.457], [3.4, 2.177, 10.663], [4.562, 0.267, 6.53], [6.863, 2.815, 7.595], [6.097, 6.072, 11.106], [1.414, 1.841, 12.13], [5.185, 3.405, 13.287], [6.394, 7.108, 9.913], [1.737, 2.535, 6.196], [1.404, 1.349, 7.272], [3.181, 6.99, 6.775], [0.738, 5.052, 10.145], [0.522, 5.616, 8.604], [4.098, 9.515, 7.396], [-0.023, 8.456, 11.115], [3.623, 3.811, 15.252], [2.936, 9.624, 8.548], [5.341, 8.984, 8.286], [10.031, 4.957, 6.226], [0.735, 1.391, 9.712], [1.696, 6.51, 6.374], [1.77, 2.252, 10.621], [3.645, 8.245, 10.762], [4.298, 9.052, 13.235], [3.284, 7.019, 8.41], [5.412, 4.876, 8.281], [4.499, 4.631, 14.161], [1.59, 3.717, 9.99], [5.582, 7.157, 12.252], [1.871, 3.975, 6.965], [1.476, 6.86, 13.861], [6.883, 3.196, 6.0], [1.896, 5.591, 12.93], [2.731, 4.152, 16.54], [3.531, 8.483, 6.274], [3.492, 5.353, 13.108], [0.426, 2.668, 5.24], [4.813, 8.553, 11.806], [5.512, 3.273, 8.395], [0.095, 1.511, 8.228], [9.796, 4.698, 10.793], [7.469, 5.449, 11.624], [1.562, 5.871, 11.33], [1.154, 4.248, 13.475], [6.562, 4.777, 5.871], [5.934, 9.505, 11.161], [5.764, 1.491, 11.954], [8.606, 10.128, 9.268], [9.449, 0.382, 8.13], [4.343, 6.039, 6.195], [8.344, 2.953, 5.393], [6.813, 0.309, 11.534], [5.836, 2.756, 9.856], [7.506, 0.228, 13.011], [0.892, 5.282, 7.066], [4.426, 1.811, 6.153], [4.299, 2.592, 7.576], [5.72, 2.302, 5.305], [7.045, 1.771, 23.078], [0.038, 2.774, 19.454], [1.792, 0.627, 23.498], [0.064, 8.343, 19.348], [3.544, 1.778, 23.078], [6.818, 6.967, 17.696], [9.255, 9.699, 14.237], [1.789, 5.881, 23.506], [0.042, 3.031, 21.499], [8.792, 8.321, 23.447], [1.895, 9.192, 19.889], [1.057, 7.257, 18.034], [3.303, 3.008, 19.261], [5.297, 0.627, 23.501], [5.305, 7.008, 19.831], [2.875, 8.356, 15.597], [8.73, 1.675, 19.704], [7.025, 2.955, 19.238], [8.777, 9.521, 19.862], [0.039, 5.556, 21.691], [3.54, 7.031, 23.076], [8.788, 0.303, 18.195], [8.792, 9.688, 21.969], [9.053, 2.165, 15.707], [7.093, 8.189, 19.342], [5.232, 4.192, 19.862], [5.324, 5.704, 18.334], [8.888, 7.14, 19.268], [8.79, 5.879, 23.509], [0.041, 1.774, 23.079], [5.293, 9.692, 21.973], [1.79, 1.593, 19.343], [5.292, 5.883, 23.505], [0.401, 9.035, 15.232], [8.687, 0.126, 15.966], [1.666, 4.135, 19.826], [7.044, 0.306, 21.681], [5.291, 3.069, 23.453], [8.793, 3.066, 23.461], [1.791, 9.695, 21.969], [1.789, 8.322, 23.442], [0.041, 8.282, 21.489], [7.042, 7.028, 23.078], [0.041, 0.309, 21.683], [8.792, 4.438, 21.986], [7.051, 3.029, 21.5], [5.288, 8.323, 23.448], [0.383, 3.03, 15.367], [3.543, 8.283, 21.49], [8.915, 4.179, 16.043], [1.091, 7.28, 16.064], [4.043, 7.435, 17.674], [1.581, 5.218, 16.139], [5.718, 0.581, 17.226], [9.295, 5.321, 13.403], [7.047, 8.278, 21.491], [3.541, 5.555, 21.693], [5.076, 1.879, 18.655], [3.545, 0.309, 21.685], [5.292, 4.443, 21.983], [1.794, 3.068, 23.453], [0.033, 9.804, 17.972], [7.401, 1.806, 17.461], [3.629, 9.975, 17.629], [0.04, 7.03, 23.075], [8.921, 4.186, 19.538], [3.75, 8.481, 19.47], [8.791, 0.622, 23.499], [5.286, 9.579, 19.862], [7.044, 5.555, 21.692], [1.789, 4.442, 21.982], [3.544, 3.031, 21.496], [10.159, 1.88, 17.572], [8.612, 5.647, 17.68], [9.941, 1.225, 13.983], [7.645, 2.664, 14.358], [1.594, 0.69, 17.186], [6.808, 4.398, 17.907], [4.993, 4.922, 10.968], [5.484, 1.233, 15.369], [1.055, 2.095, 13.908], [6.265, 1.796, 13.858], [7.036, 9.754, 18.013], [2.117, 9.328, 13.75], [2.037, 0.831, 14.806], [10.229, 4.878, 14.922], [5.455, 5.686, 14.882], [0.306, 9.184, 12.53], [3.646, 4.693, 17.798], [5.406, 9.121, 16.023], [8.047, 8.215, 14.176], [4.837, 3.082, 11.292], [6.07, 7.708, 14.456], [2.4, 2.746, 17.265]]}, "notes_on_the_results": {"known_limit": "Where our DFT code holds a lanthanide's 4f shell in the core, it uses pslibrary's PAW files with an added f projector. That projector was set by agreement with VASP, so a repeat in VASP isn't wholly independent. "}, "run_times": ["melt and quench of 2 cells with the learned potential PET-MAD, 64 runs (166 atoms): 2,446 to 5,198 s each on 4 vCPUs (AMD EPYC, Intel Xeon).", "r²SCAN relaxation in our DFT code, 127 runs (166 atoms): 114 to 1,018 s each on 16 vCPUs (AMD EPYC, Intel Xeon).", "HSE06 single point in our DFT code, 4 runs (166 atoms): 541 to 1,932 s each on 16 vCPUs (AMD EPYC, Intel Xeon)."]}